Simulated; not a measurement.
{"formula": "Ca4Bi2O", "space_group": "I4/mmm", "property": "a calculation that gave no result", "of": {"calculation": "a search for hops corrected by DFT", "settings": {"ion": "O", "by": "vacancy", "directions": 1}}, "method": {"name": "a search for hops corrected by DFT, for the crystal as relaxed in r²SCAN+rVV10", "program": "UPET 0.3.1, and the DFT code"}, "notes": ["The remaining notes are on the crystal's structure and ground state.", "Without spin–orbit coupling, the gap in r²SCAN+rVV10 of a compound of Pb, Bi or Po can be far wider than the real one, as it is in PbTe and Bi₂Te₃.", "With spin–orbit coupling a gap in r²SCAN+rVV10 is usually too narrow, so it needn't be nearer the real one than the gap without."], "structure": {"cell": {"a": 4.716, "c": 16.418}, "sites": [["Ca", "4c", 0, 0.5, 0], ["Ca", "4e", 0, 0, 0.1631], ["Bi", "4e", 0, 0, 0.3594], ["O", "2a", 0, 0, 0]], "relaxed_in": "r²SCAN+rVV10", "starting_structure": "a calculated one from the Materials Project"}, "ground_state": {"method": "r²SCAN+rVV10", "program": "dft", "energy_above_hull_meV_per_atom": 0, "magnetic_order": "none"}, "notes_on_the_results": {"notes": ["No barrier is given for O by vacancies, since DFT didn't settle the saddle in 10 steps from the learned potential's structure. The search ran in the learned potential PET-MAD, in a supercell of 63 atoms that repeats every 12.9 Å, with the crystal's lattice held. The vacancy is made by removing O²⁻, against a uniform background charge. Energies are counted from the vacancy's lowest form, and the potential's values, with the same correction for the cell's size, are in brackets. Those come from structures that the potential relaxed and DFT didn't. The hop calculated in r²SCAN+rVV10 is one of 4.72 Å along a, with its saddle at 4.13 eV (4.21). DFT's steps broke off before they had settled the saddle at 4.13 eV, so that energy is only the last step's, and is no result. The potential's own energies, on structures that it relaxed and DFT didn't, give 4.21 eV. Taken as they stand, DFT's give a path in the ab plane at 4.13 eV, which includes −0.15 eV for the cell's size, from structures that the potential relaxed and DFT didn't. That figure comes from a run that broke down, so it is no result. In the supercell the potential has 4.36 eV for the saddle that limits its own easiest path, and on the same structures, with no atom moved, a second potential, PET-OMat, has 3.80 eV."]}, "run_times": {"this_calculation": ["The learned potential PET-MAD, relaxations and nudged elastic bands for a vacancy's hops (62 atoms, at least 1 path, minima and saddles relaxed again with 251 atoms): 8.4 min on 16 vCPUs (AMD EPYC).", "The learned potential PET-MAD, finite-difference Hessian to precondition DFT's steps, 2 runs (62 atoms): 48 to 56 s each on 4 vCPUs (AMD EPYC).", "r²SCAN+rVV10 single point, 13 runs (62 atoms, 1 k-point, charged cell): 3.7 to 6.0 min each on 4 vCPUs (AMD EPYC), summing to 56 min.", "Together these used 6.1 vCPU-hours."]}}